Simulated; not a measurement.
{"formula": "Sc5MgGa4", "space_group": "P4/mmm", "property": "optical response and colour of a metal", "method": {"name": "r²SCAN", "program": "dft", "known_error": "In our tests on 21 metals, its reflectance near 633 nm missed the measured one by 4 percentage points in the median, but by 19 to 28 in copper, TiN and AuAl₂, and in an earlier test by 38 in VN."}, "notes": ["The spectrum is that of independent particles, without local fields or spin–orbit coupling. The free electrons' damping isn't calculated, but taken as 0.1 eV. The transitions between bands are smeared by 0.1 eV, and their lifetimes, which would smooth peaks and dips, are left out.", "A reflectance is a flat surface's at normal incidence, and the colour is that of its mirror reflection in daylight. They and ε are means over polarisations. The film is free-standing and has that mean ε, and the sunlight is AM1.5G. The sphere is far smaller than the wavelength, and a value for a range is a mean over photon energy.", "The lowest plasmon is taken as the first energy at which ε₁ rises through zero with an ε₂ under 2, or under 5 if that zero is sharp. The strongest peak of energy loss can lie far higher. Over 8 eV ε₁ often grazes zero, so the plasmon can be many eV wide, and another zero could have counted. Its energy hasn't been tested against measurement."], "structure": {"cell": {"a": 3.392, "c": 16.895}, "sites": [["Sc", "1a", 0, 0, 0], ["Sc", "2g", 0, 0, 0.1936], ["Sc", "2g", 0, 0, 0.3872], ["Mg", "1d", 0.5, 0.5, 0.5], ["Ga", "2h", 0.5, 0.5, 0.097], ["Ga", "2h", 0.5, 0.5, 0.2935]], "relaxed_in": "r²SCAN", "starting_structure": "a calculated one from the Alexandria database"}, "values": {"unscreened_plasma_energy_of_free_electrons_eV": 2.98, "least_unscreened_plasma_energy_over_polarisations_eV": 2.11, "polarisation_of_plasmon_and_onset": "across c", "lowest_plasmon_eV": 13.97, "interband_onset_eV": null, "reflectance_percent": {"450 nm": 56, "550 nm": 59, "633 nm": 59, "650 nm": 60}, "permittivity_at_633_nm": {"ε1": -3.0, "ε2": 25}, "interband_ε2": {"0.5 eV": 17, "0.75 eV": 20, "1 eV": 29, "1.25 eV": 48, "1.5 eV": 40, "2 eV": 24, "3 eV": 12, "5 eV": 8.9}, "plasmonic_quality_−ε1/ε2_at_633_nm": 0.12, "colour_CIELAB": {"L*": 81, "a*": -1, "b*": 2, "C*": 2}, "sunlight_absorbed_by_an_opaque_piece_percent": 41, "daylight_through_a_10_nm_film_percent": 19, "width_of_hyperbolic_range_eV": 0.0, "absorption_of_a_small_sphere_in_water_um2_per_um3": {"400 to 700 nm": 15, "700 to 1350 nm": 3.3}, "mean_interband_ε2_from_800_to_2500_nm": 32}, "ground_state": {"method": "r²SCAN", "program": "dft", "energy_above_hull_meV_per_atom": 83, "magnetic_order": "none"}, "notes_on_the_results": {"notes": ["The free electrons' plasma energy is 2.98 eV (3.3 across c and 2.1 along c). The plasmon is given for light polarised across c, where the crystal conducts best. That polarisation's ε₁ first rises through zero at 0.54 eV, but with an ε₂ of 23 that is too damped to count as a plasmon. The lowest zero that is sharp, or has little loss, is the plasmon at 13.97 eV.", "Up to 8 eV, the mean ε₂ of the transitions between bands has local peaks of 48 at 1.3 eV and 11 at 5.4 eV. For light polarised across c, the ε₂ of the transitions between bands is already over 1 at 0.3 eV, the lowest energy that is looked at, so no onset is given. A clear window, in which it stays under 1 just above the plasmon, is looked for only where the plasmon lies under 5 eV.", "At 633 nm, depending on the polarisation, it reflects 58% across c and 61% along c, a contrast of 3 points.", "Between 0.5 and 5 eV, a small sphere of it in water absorbs with its most prominent peak at 3.93 eV, where its cross-section for each volume is 59 μm² per μm³ and ε is −2.3 + 6.7i for the polarisation that absorbs most. The sphere's plasmon needs ε₁ near −3.5 and a small ε₂.", "From 4.44 eV to 4.80 eV, ε₁ is negative for one polarisation and positive for another, and that is the widest of several such stretches. But to count as hyperbolic it has to be larger in size than ε₂ in both, and no such range is 0.05 eV wide. Within that stretch it comes nearest at 4.48 eV, where ε is −0.20 + 7.6i across c and 0.20 + 7.4i along c."]}, "run_times": {"this_property": ["r²SCAN single point with independent-particle optics (10 atoms, 324 k-points, 162-point k-mesh for the optics, 143 bands, k·p interpolation between the k-points): 1.7 min on 4 vCPUs (AMD EPYC)."]}}